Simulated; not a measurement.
{"formula": "C14H9NOS", "space_group": "P2_1", "property": "band gap", "method": {"name": "HSE06, without phonons or spin–orbit coupling, but for the values that name the coupling", "program": "dft", "known_error": ""}, "notes": ["Coordinates of k are in the reciprocal axes of the conventional cell."], "structure": {"cell": {"a": 7.477, "b": 7.291, "c": 10.582, "beta": 107.21}, "sites": [["C", "2a", 0.015, 0, 0.2234], ["C", "2a", 0.0361, 0.8835, 0.0154], ["C", "2a", 0.066, 0.4098, 0.8967], ["C", "2a", 0.101, 0.52, 0.6847], ["C", "2a", 0.1458, 0.5578, 0.3381], ["C", "2a", 0.1703, 0.6447, 0.4595], ["C", "2a", 0.1982, 0.0655, 0.2531], ["C", "2a", 0.2202, 0.9493, 0.0462], ["C", "2a", 0.2873, 0.5673, 0.2775], ["C", "2a", 0.3015, 0.0417, 0.1652], ["C", "2a", 0.3253, 0.9178, 0.956], ["C", "2a", 0.3328, 0.7447, 0.5186], ["C", "2a", 0.4499, 0.6652, 0.3363], ["C", "2a", 0.4714, 0.7553, 0.4559], ["H", "2a", 0.0241, 0.311, 0.0767], ["H", "2a", 0.0175, 0.4827, 0.2931], ["H", "2a", 0.2087, 0.3605, 0.9189], ["H", "2a", 0.2634, 0.1339, 0.3462], ["H", "2a", 0.2719, 0.4986, 0.1841], ["H", "2a", 0.3488, 0.8147, 0.6117], ["H", "2a", 0.4442, 0.0906, 0.189], ["H", "2a", 0.4048, 0.3377, 0.5016], ["H", "2a", 0.4412, 0.1742, 0.7118], ["O", "2a", 0.2594, 0.4614, 0.711], ["N", "2a", 0.4085, 0.89, 0.8814], ["S", "2a", 0.0125, 0.1365, 0.4665]], "relaxed_in": "r²SCAN+rVV10", "starting_structure": "a measured one from the Crystallography Open Database"}, "values": {"band_gap_eV": 3.44, "gap_type": "indirect", "valence_top_at": "Γ", "conduction_bottom_at": "zone-boundary point k = (0.5, 0, −0.5)", "least_direct_gap_eV": 3.49, "least_direct_gap_at": "zone-boundary point k = (0.5, 0, −0.5)", "band_gap_with_spin_orbit_eV": 3.44}, "ground_state": {"method": "r²SCAN+rVV10", "program": "dft", "energy_above_hull_meV_per_atom": 245, "band_gap_eV": 2.69, "magnetic_order": "none"}, "notes_on_the_results": {"notes": ["Spin–orbit coupling doesn't change the gap in r²SCAN on this structure, and so is taken not to change HSE06's.", "The remaining notes are on the crystal's structure and ground state.", "Its volume ends 8% smaller and its cell's b ends 7% shorter than in the measured structure from which it began. The calculation leaves out thermal and zero-point expansion."]}, "run_times": {"this_property": ["HSE06 single point with band energies (52 atoms, 18 k-points, bands at 6 k-points): 38 s on 16 vCPUs (AMD EPYC).", "r²SCAN single point, 2 runs (52 atoms): 7 s (18 k-points) and 16 s (72 k-points) on 16 vCPUs (AMD EPYC).", "r²SCAN single point with band energies, 2 runs (52 atoms, 18 k-points): 10 s (bands at 10 k-points) and 30 s (bands at 56 k-points) on 16 vCPUs (AMD EPYC).", "r²SCAN+SOC single point with band energies (52 atoms, 18 k-points, with a search for the band edges over many further k-points): 98 s on 16 vCPUs (AMD EPYC).", "Together these used 53 vCPU-minutes.", "Of these, the runs added for a study of the band edges with spin–orbit coupling (methods run: r²SCAN, r²SCAN+SOC) used 43 vCPU-minutes.", "A calculation may also rest on runs that weren't added for it."]}}